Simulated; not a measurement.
{"formula": "Ba2NpTiO6", "space_group": "Fm-3m", "property": "relaxed structure and formation energy", "method": {"name": "r²SCAN+U (U = 1 eV on Np and 1.4 eV on Ti)", "program": "dft", "known_error": "On 18 oxides and halides of Np and Pu in our tests, each left out of the fit of its elements' energies, it missed measured formation enthalpies by 0.04 eV per atom on average, but, partly against estimated enthalpies, it put some halides 0.05 to 0.27 too low."}, "notes": ["A learned potential took the relaxation's first steps, and DFT finished it. No distortion of lower symmetry was looked for, except any that an order of spins or orbitals brings, so the crystal may be unstable against one.", "The values with spin–orbit coupling rest on a further run, with no atom moved and the spins started along c. All the others leave it out.", "The hull is built from a list of measured and predicted phases of these elements, in the same method. Most of those were relaxed by a learned potential and then loosely by DFT, which in a few left the potential's cell as it was.", "The energies of the metals with a U, and of O₂, F₂ and Cl₂, each have a shift that is fitted to measured formation enthalpies.", "The formation energy is relative to bcc Ba, Np's fitted energy, Ti's fitted energy and O₂'s fitted energy.", "Our list of phases has no other structure of this formula, so none was compared.", "The moments on neptunium are the spins alone, without the orbital moment, which opposes the spin and is usually as large or larger. The real moments on neptunium, and their order, may be quite different, or they may vanish.", "Neptunium has no stable isotope, so this crystal is radioactive.", "Its gap is called direct or indirect in the zone of the magnetic cell, which is twice as large as the crystal's primitive cell and folds its bands.", "The formation energy isn't corrected for spin–orbit coupling.", "In our tests on NpO₂ and PuO₂, the gap in r²SCAN+U was 0.9 to 1.4 eV too narrow (against the measured gaps in McCleskey et al., J. Appl. Phys. 113, 013515, 2013).", "With spin–orbit coupling a gap in r²SCAN+U is usually too narrow, so it needn't be nearer the real one than the gap without.", "r²SCAN+U can choose the wrong magnetic order, or give one to a crystal that really has none."], "caution": "Some of these results are doubtful; see the notes after them.", "values": {"formation_energy_eV_per_atom": -3.415, "energy_above_hull_meV_per_atom": 13, "band_gap_eV": 1.96, "gap_is_direct": true, "least_direct_gap_eV": 1.96, "density_g_per_cm3": 7.31, "volume_Å3_per_atom": 14.89, "magnetic_order": "antiferromagnetic", "kind_of_order_is_decided_in_this_method": true, "net_moment_μB_per_formula_unit": 0.0, "band_gap_with_spin_orbit_eV": 1.77, "dimensions_of_bonding": 3, "is_polar": false, "nearest_neighbours_Å": {"Ti–O": 1.98, "Np–O": 2.22, "Ba–O": 2.98}, "neighbours": {"Ba": "12 O at 2.98 Å [BaO₁₂ cuboctahedron]", "Np": "6 O at 2.22 Å [NpO₆ octahedron]", "Ti": "6 O at 1.98 Å [TiO₆ octahedron]", "O": "1 Ti at 1.98 Å, 1 Np at 2.22 Å and 4 Ba at 2.98 Å"}, "shortest_distances_of_other_pairs_Å": {"Ba–Np": 3.64, "Ba–Ti": 3.64}, "lowest_mixture_of_other_formulas": [{"formula": "BaNpO3", "space_group": "Pnma", "share_of_atoms": 0.5, "formation_energy_eV_per_atom": -3.444, "structure_is_by_analogy": true}, {"formula": "BaTiO3", "space_group": "R3m", "share_of_atoms": 0.5, "formation_energy_eV_per_atom": -3.412, "structure_is_from": "the Materials Project"}], "energy_above_that_mixture_meV_per_atom": 13}, "structure": {"cell": {"a": 8.414}, "sites": [["Ba", "8c", 0.25, 0.25, 0.25], ["Np", "4a", 0, 0, 0], ["Ti", "4b", 0.5, 0.5, 0.5], ["O", "24e", 0.2644, 0, 0]], "relaxed_in": "r²SCAN+U (U = 1 eV on Np and 1.4 eV on Ti)", "before_relaxation": {"source": "a calculated one from the Open Quantum Materials Database", "space_group": "Fm-3m", "cell": {"a": 8.428}, "sites": [["Ba", "8c", 0.25, 0.25, 0.25], ["Np", "4a", 0, 0, 0], ["Ti", "4b", 0.5, 0.5, 0.5], ["O", "24e", 0.2646, 0, 0]]}}, "notes_on_the_results": {"notes": ["Through its 12 O, Ba shares faces with 6 Ba, 4 Np and 4 Ti, and corners with 12 Ba. Through its 6 O, Np shares faces with 8 Ba, and corners with 6 Ti. Through its 6 O, Ti shares faces with 8 Ba, and corners with 6 Np.", "The relaxed crystal is itself among the listed phases, one built by analogy with a form of Ba₂UTiO₆.", "Occupations of the f and d shells' natural orbitals, out of 1 for each spin, with U = 1 eV on Np and 1.4 eV on Ti: Np, majority 0.99 × 3, 0.14 × 3, 0.00 and minority 0.11 × 3, 0.04 × 3, 0.00; Ti, 0.30 × 2, 0.17 × 3 in both spins. These 5f orbitals are found without spin–orbit coupling, which would mix them, so the real states are combinations of them.", "The electrons with a U may settle in several states, and this is the lowest that a search found in this cell."]}, "run_times": {"relaxation_and_ground_state": ["The learned potential PET-OMat, first guess at the structure, which DFT may not use (10 atoms): 9 s on 4 vCPUs (AMD EPYC).", "r²SCAN+U single point, 11 runs: from 5 s (10 atoms, 4×4×4 k-mesh, light settings) to 63 s (10 atoms, 8×8×8 k-mesh, spin-polarised) on 4 vCPUs, summing to 4.4 min.", "r²SCAN+U single point (20 atoms, 256 k-points, spin-polarised): 37 s on 16 vCPUs (Intel Xeon).", "r²SCAN+U search for the lowest filling of the orbitals, 2 runs (16 k-points, spin-polarised, light settings): 26 s (20 atoms) and 88 s (10 atoms) on 4 vCPUs (Intel Xeon).", "r²SCAN+U relaxation (10 atoms, 4×4×4 k-mesh, spin-polarised, 5 steps): 28 s on 4 vCPUs (AMD EPYC).", "r²SCAN+U single point with band energies, 2 runs (20 atoms, 256 k-points, spin-polarised): 34 s (bands at 17 k-points) and 54 s (bands at 39 k-points) on 16 vCPUs (Intel Xeon).", "r²SCAN+U single point with band energies (20 atoms, 25 k-points, bands at 8 k-points, spin-polarised): 63 s on 4 vCPUs (Intel Xeon).", "r²SCAN+U+SOC single point with band energies, 2 runs (20 atoms, 25 k-points): 2.2 min (bands at 8 k-points) and 21 min (with a search for the band edges over many further k-points) on 16 vCPUs (Intel Xeon).", "Together these used 7.3 vCPU-hours."]}}